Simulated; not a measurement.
{"formula": "Ca2Ir4ZnSi3", "space_group": "P-4m2", "property": "orbital make-up of the electronic states", "method": {"name": "r²SCAN, with Löwdin's projections of the states", "program": "our DFT code", "known_error": "In our tests on 61 crystals, our DFT code and VASP agreed within 0.05 eV on a centre and 1 point on a share nine times in ten, but another choice of orbitals often changes a share by 10 to 60% of itself, and typically moves a centre by 0.1 eV, or by 0.3 for an early metal's d and 0.7 for a metal's p."}, "notes": ["Our DFT code projects the states on free atoms' orbitals, made orthogonal by Löwdin's method, and our own script averages over energy, so counts and shares are approximate.", "A shell's centre is the mean energy of the middle 80% of its filled states, over all its element's atoms, and its marks are the means around their 10% and 90% points. Its count includes its share of the bonds, so a formally empty shell has one too.", "In our tests against measurement (in arXiv:1505.05245 and arXiv:2007.11150), r²SCAN put the d states of Zn and Cd 1.6 to 3.2 eV too high.", "Energies are from the Fermi level, and states are counted down to −12 eV, or −17 for Zn 3d and Si 3p. A shell may have gaps between its marks, so its centre is a mean and needn't be a level. Weight in a distant band can pull a mark far out, and the centre too.", "Densities of states are of both spins, and are converged to about 5%, except beside narrow peaks and in dips. Those at the Fermi level are averaged over about 0.1 eV, so beside a steep edge they take in its tail.", "The rest of the states lies in shells that aren't named, such as most elements' outer s, or in no orbital, as between the atoms. Most metals' empty p shells aren't projected on, so their neighbours' counts and shares take in part of that weight.", "The empty d shell of Ca is projected on for the shares, and not for the counts.", "The d shell of Ca is wide enough to take in part of the neighbours' states, so its weight at the Fermi level can be too high.", "These states are calculated without spin–orbit coupling, which would split Ir 5d."], "values": {"filled_shells": {"Ir 5d": {"electrons_per_atom": 8.3, "centre_eV": -3.21, "lower_mark_eV": -5.8, "upper_mark_eV": -1.5}, "Zn 3d": {"electrons_per_atom": 9.9, "centre_eV": -7.49, "lower_mark_eV": -7.6, "upper_mark_eV": -6.6}, "Si 3p": {"electrons_per_atom": 3.0, "centre_eV": -4.33, "lower_mark_eV": -6.6, "upper_mark_eV": -1.2}}, "states_at_the_fermi_level_per_eV_per_atom": 0.31, "mean_states_per_eV_per_atom_in_ranges_from_the_fermi_level": {"−1.5 to 0 eV": 0.36, "−0.3 to 0 eV": 0.29, "0 to 0.3 eV": 0.34, "0 to 1.5 eV": 0.42}, "shares_at_the_fermi_level_percent": {"Ir 5d": 38, "Si 3p": 26, "Ca 3d": 14, "the rest": 21}, "states_at_the_fermi_level_per_eV_per_atom_of_its_element": {"Ca 3d": 0.22, "Ir 5d": 0.29, "Zn 3d": 0.014, "Si 3p": 0.27}}, "structure": {"cell": {"a": 4.126, "c": 9.914}, "sites": [["Ca", "2g", 0, 0.5, 0.2515], ["Ir", "1a", 0, 0, 0], ["Ir", "1b", 0.5, 0.5, 0], ["Ir", "2g", 0, 0.5, 0.6361], ["Zn", "1c", 0.5, 0.5, 0.5], ["Si", "1d", 0, 0, 0.5], ["Si", "2g", 0, 0.5, 0.8751]], "relaxed_in": "r²SCAN", "starting_structure": "a calculated one from the Alexandria database"}, "ground_state": {"method": "r²SCAN", "program": "our DFT code", "energy_above_hull_meV_per_atom": 24, "magnetic_order": "none"}, "notes_on_the_results": {"notes": ["Within 1.5 eV of the Fermi level the density of states, per eV and atom and averaged over about 0.1 eV, is highest (0.61) at +0.60 eV. Within 1.5 eV of the Fermi level it is lowest (0.27) at −0.80 eV."]}, "run_times": {"this_property": ["Our DFT code, r²SCAN single point with density of states, 2 runs (10 atoms, 324 k-points, 1,792-point k-mesh for the density of states): 25 to 29 s each on 16 vCPUs (AMD EPYC).", "Of these, the runs added for the analysis of the shells (methods run: r²SCAN) used 7.7 vCPU-minutes.", "Of these, the runs added for the analysis of the Fermi level (methods run: r²SCAN) used 6.7 vCPU-minutes.", "A calculation may also rest on runs that weren't added for it."]}}